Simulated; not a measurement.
{"formula": "Fr2PaI6", "space_group": "Fm-3m", "property": "effective masses", "method": {"name": "r²SCAN+rVV10 without spin–orbit coupling or phonons, as the bare bands' conductivity masses, averaged over each edge's carriers at 300 K", "program": "The DFT code and BoltzTraP2 26.3.1"}, "notes": ["The distance to the next band is the least at one k-point, among the states within 0.1 eV of the edge.", "The masses are averaged over magnetic domains.", "The moments are held in their order, which a real crystal may have lost at 300 K. Another order, even of nearly the same energy, can halve or double a heavy mass.", "Values are capped at 50 mₑ. A heavier mass is only rough, and the interpolation's noise can make it far too light.", "In reality an actinide's 5f bands are much changed by spin–orbit coupling and by correlation, which are left out, so the figures for any edge that is made of them are only a rough guide.", "The remaining notes are on the crystal's structure and ground state.", "Nearly all the compounds of Fr from which the hull is built are copies of like elements' compounds, so a missing competing phase is likelier than usual.", "Few compounds of Pa have been made, so a missing competing phase is likelier than usual.", "A partly filled 5f shell has several states in r²SCAN, and a calculation can end in one that is up to 0.1 eV per atom above the lowest, with another gap and another ranking of the magnetic orders.", "r²SCAN puts the filled 5f levels of protactinium too high and the empty ones too low, so the real gap may be much wider than r²SCAN's, as it was by 1.5 to 2 eV in our tests of three dioxides.", "With spin–orbit coupling a gap in r²SCAN+rVV10 is usually too narrow, so it needn't be nearer the real one than the gap without.", "r²SCAN+rVV10 can choose the wrong magnetic order, or give one to a crystal that really has none."], "caution": "Some of these results are doubtful; see the notes after them.", "values": {"electron_mass_mₑ": 8.4, "electron_density_of_states_mass_mₑ": 11, "effective_density_of_conduction_states_at_300_K_per_cm3": 8.9e+20, "distance_to_the_next_conduction_band_of_its_spin_eV": 0.0, "hole_mass_mₑ": "over 50", "hole_density_of_states_mass_mₑ": 19, "effective_density_of_valence_states_at_300_K_per_cm3": 2.1e+21, "distance_to_the_next_valence_band_of_its_spin_eV": 1.45}, "structure": {"cell": {"a": 11.926}, "sites": [["Fr", "8c", 0.25, 0.25, 0.25], ["Pa", "4a", 0, 0, 0], ["I", "24e", 0.2536, 0, 0]], "relaxed_in": "r²SCAN+rVV10", "starting_structure": "a guess, made by putting other elements into another crystal's structure, with its cell estimated from like compounds, by learned potentials and a fit to DFT's volumes"}, "ground_state": {"method": "r²SCAN+rVV10", "program": "dft", "energy_above_hull_meV_per_atom": 0, "magnetic_order": "antiferromagnetic"}, "notes_on_the_results": {"notes": ["Holes: 5700 mₑ in all directions. Their density-of-states mass, with all bands and valleys, is 19.4 mₑ. At the edge's own wavevector, the next band of its spin lies 1.79 eV lower. Among the states within 0.1 eV of the edge, that vertical distance falls to about 1.45 eV.", "The gap of these bands, 1.14 eV, is well under HSE06's, 3.21, so their edges may be other states than the real ones, or have other shapes.", "The magnetic cell is twice as large as the crystal's primitive cell. That folds the bands, so the next band can be the same one, brought from another wavevector.", "The remaining notes are on the crystal's structure and ground state.", "The ground state's moments on protactinium are the spins alone, without the orbital moments that spin–orbit coupling brings. The real moments on protactinium, and their order, may be quite different, or they may vanish.", "The spins lie 8.4 Å or more apart and hardly couple, so they would be paramagnetic at all but the lowest temperatures.", "The ground state's band edges weren't searched for again with spin–orbit coupling, so its gap with that may be too wide."], "on_the_method": {"known_error": "We have no test on magnets or on bands as narrow as its electrons' and holes', whose masses depend strongly on the functional, and whose real carriers often hop as small polarons."}}, "run_times": {"this_property": ["r²SCAN+rVV10 single point with band energies, 6 runs (18 atoms, 64 k-points, spin-polarised): from 74 s (bands at 15 k-points) to 4.3 min (bands at 171 k-points) on 16 vCPUs, summing to 17 min.", "BoltzTraP2, band interpolation and Boltzmann transport (18 atoms, 10 bands, 236 irreducible k-points): 3 s on 4 vCPUs (AMD EPYC).", "Together these used 4.5 vCPU-hours."]}}